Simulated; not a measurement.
{"formula": "Mg30NiCrO32", "space_group": "P4/mmm", "property": "electric field gradients and quadrupole couplings", "method": {"name": "r²SCAN+U (U = 2.4 eV on Ni and 1 eV on Cr)", "program": "our DFT code", "known_error": "In our tests on 74 crystals, none a known magnet or with a U, 83 quadrupole couplings lay typically 10% from the measured ones, but small ones can be far off, and in four salts with nearly degenerate d orbitals Fe's Mössbauer splittings were mostly 1.6 to 3 times too large."}, "notes": ["The gradients are for atoms at rest. Vzz is the tensor's principal value of largest size. A coupling is the size of eQVzz/h, for the isotope's tabulated quadrupole moment Q (Stone, IAEA, INDC(NDS)-0833, 2021). A site's number counts its element's sites in the structure's order.", "The gradient at Ni is less sure than the known error says. In our repeats of gradients over 0.3 × 10²¹ V/m² that passed our other checks, our DFT code's and VASP's sizes differed by over a quarter at 17 of 48 sites of Ni and 12 of 44 of Ir, against 4% of all others.", "The gradients are those of the magnetic state, whose order, uneven filling of the orbitals or slight distortion can give a site a gradient or an asymmetry that the structure's symmetry forbids. Where it makes a site's atoms differ, the largest is given. An NQR line leaves out the hyperfine field of that order, which would split it.", "The remaining notes are on the crystal's structure and ground state.", "In our tests on oxides, the gap in r²SCAN with a U missed measured ones by 0.5 eV on average, and was about as often too wide as too narrow.", "r²SCAN+U can choose the wrong magnetic order, or give one to a crystal that really has none."], "caution": "Some of these results are doubtful; see the notes after them.", "values": {"sites": {"Mg1": {"Vzz_1e21_V_per_m2": 0.46, "asymmetry": 0.0, "Vzz_axis": "along c (towards a neighbouring O)", "isotope": "25Mg", "quadrupole_coupling_size_MHz": 2.21, "highest_NQR_line_MHz": 0.664}, "Mg2": {"Vzz_1e21_V_per_m2": -2.04, "asymmetry": 0.0, "Vzz_axis": "along c (towards a neighbouring O)", "isotope": "25Mg", "quadrupole_coupling_size_MHz": 9.82, "highest_NQR_line_MHz": 2.95}, "Mg3": {"Vzz_1e21_V_per_m2": 0.138, "asymmetry": 0.14, "Vzz_axis": "at right angles to c (towards a neighbouring O)", "isotope": "25Mg", "quadrupole_coupling_size_MHz": 0.666, "highest_NQR_line_MHz": 0.199}, "Mg4": {"Vzz_1e21_V_per_m2": -0.58, "asymmetry": 0.73, "Vzz_axis": "at right angles to c (towards a neighbouring O)", "isotope": "25Mg", "quadrupole_coupling_size_MHz": 2.78, "highest_NQR_line_MHz": 0.768}, "Mg5": {"Vzz_1e21_V_per_m2": 0.33, "asymmetry": 0.23, "Vzz_axis": "along c (towards a neighbouring O)", "isotope": "25Mg", "quadrupole_coupling_size_MHz": 1.61, "highest_NQR_line_MHz": 0.478}, "Mg6": {"Vzz_1e21_V_per_m2": -0.079, "asymmetry": 0.69, "Vzz_axis": "at right angles to c", "isotope": "25Mg", "quadrupole_coupling_size_MHz": 0.379, "highest_NQR_line_MHz": 0.106}, "Mg7": {"Vzz_1e21_V_per_m2": 0.27, "asymmetry": 0.15, "Vzz_axis": "towards a neighbouring O", "isotope": "25Mg", "quadrupole_coupling_size_MHz": 1.3, "highest_NQR_line_MHz": 0.387}, "Mg8": {"Vzz_1e21_V_per_m2": 0.3, "asymmetry": 0.29, "Vzz_axis": "at 79° to its shortest bond (to O)", "isotope": "25Mg", "quadrupole_coupling_size_MHz": 1.43, "highest_NQR_line_MHz": 0.422}, "Ni": {"Vzz_1e21_V_per_m2": 0.41, "asymmetry": 0.0, "isotope": "61Ni", "quadrupole_coupling_size_MHz": 1.61, "highest_NQR_line_MHz": 0.806}, "Cr": {"Vzz_1e21_V_per_m2": -10.5, "asymmetry": 0.0, "isotope": "53Cr", "quadrupole_coupling_size_MHz": 38.0, "highest_NQR_line_MHz": 19.0}, "O1": {"Vzz_1e21_V_per_m2": 2.52, "asymmetry": 0.0, "isotope": "17O", "quadrupole_coupling_size_MHz": 1.56, "highest_NQR_line_MHz": 0.468}, "O2": {"Vzz_1e21_V_per_m2": -0.61, "asymmetry": 0.0, "isotope": "17O", "quadrupole_coupling_size_MHz": 0.379, "highest_NQR_line_MHz": 0.114}, "O3": {"Vzz_1e21_V_per_m2": 0.122, "asymmetry": 0.3, "isotope": "17O", "quadrupole_coupling_size_MHz": 0.076, "highest_NQR_line_MHz": 0.022}, "O4": {"Vzz_1e21_V_per_m2": 0.24, "asymmetry": 0.03, "isotope": "17O", "quadrupole_coupling_size_MHz": 0.15, "highest_NQR_line_MHz": 0.045}, "O5": {"Vzz_1e21_V_per_m2": 2.46, "asymmetry": 0.03, "isotope": "17O", "quadrupole_coupling_size_MHz": 1.52, "highest_NQR_line_MHz": 0.457}, "O6": {"Vzz_1e21_V_per_m2": 0.35, "asymmetry": 0.93, "isotope": "17O", "quadrupole_coupling_size_MHz": 0.214, "highest_NQR_line_MHz": 0.057}, "O7": {"Vzz_1e21_V_per_m2": 1.7, "asymmetry": 0.15, "isotope": "17O", "quadrupole_coupling_size_MHz": 1.05, "highest_NQR_line_MHz": 0.314}, "O8": {"Vzz_1e21_V_per_m2": 0.157, "asymmetry": 0.71, "isotope": "17O", "quadrupole_coupling_size_MHz": 0.097, "highest_NQR_line_MHz": 0.027}}}, "structure": {"cell": {"a": 8.396, "c": 8.473}, "sites": [["Mg", "1a", 0, 0, 0], ["Mg", "1c", 0.5, 0.5, 0], ["Mg", "2e", 0, 0.5, 0.5], ["Mg", "2f", 0, 0.5, 0], ["Mg", "4j", 0.2498, 0.2498, 0], ["Mg", "4k", 0.249, 0.249, 0.5], ["Mg", "8s", 0.2497, 0, 0.2504], ["Mg", "8t", 0.2507, 0.5, 0.248], ["Ni", "1b", 0, 0, 0.5], ["Cr", "1d", 0.5, 0.5, 0.5], ["O", "2g", 0, 0, 0.2493], ["O", "2h", 0.5, 0.5, 0.2346], ["O", "4i", 0, 0.5, 0.2511], ["O", "4l", 0.2494, 0, 0], ["O", "4m", 0.2513, 0, 0.5], ["O", "4n", 0.2471, 0.5, 0], ["O", "4o", 0.2498, 0.5, 0.5], ["O", "8r", 0.2499, 0.2499, 0.2507]], "relaxed_in": "r²SCAN+U (U = 2.4 eV on Ni and 1 eV on Cr)", "starting_structure": "a calculated one from the Materials Project"}, "ground_state": {"method": "r²SCAN+U", "program": "our DFT code", "energy_above_hull_meV_per_atom": 31, "magnetic_order": "ferromagnetic", "kind_of_order_is_decided_in_this_method": false}, "notes_on_the_results": {"notes": ["Where the asymmetry is near 1, Vzz's sign and axis say little.", "The remaining notes are on the crystal's structure and ground state.", "The lowest calculated mixture of competing phases rests on the fitted energy of Ni, with which that metal's compounds are usually off by 0.1 eV for each of its atoms, and seldom by over 0.3. Alloys and other metal-rich compounds of Ni are left out in r²SCAN+U, and one of them might lower the mixture.", "The magnetic order is undecided, since the lowest states are too close to rank with confidence.", "The electrons with a U may settle in several states, and this is the lowest that a search found in this cell."]}, "run_times": {"this_property": ["Our DFT code, r²SCAN+U single point with electric field gradients (64 atoms, 128 k-points, spin-polarised): 3.1 min on 16 vCPUs (Intel Xeon)."]}}